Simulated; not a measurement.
{"formula": "Mg3Ag7Zn2", "space_group": "I4/mmm", "property": "Bader charges", "method": {"name": "r²SCAN, with Bader's analysis of the density", "program": "our DFT code", "known_error": "In our tests on over 100 crystals, our DFT code's and VASP's mean charges of an element differed by 0.01 e in the median, and by about 0.3 e at most, in perchlorates, where our DFT code's match a calculation with all the electrons."}, "notes": ["Sites are numbered by element in the order of the structure's list, and are given only where an element's atoms differ by 0.05 e or more.", "A Bader charge is not an oxidation state: in a salt it's usually smaller, and in an alloy it also counts how the atoms share the space.", "Our own script averages the atoms' charges, and gives any maximum of the density on a bond between two like atoms of a non-metal or metalloid to those atoms.", "Electrons between the atoms, as in an electride, count as an atom's unless the density has a maximum there."], "structure": {"cell": {"a": 4.196, "c": 23.091}, "sites": [["Mg", "2a", 0, 0, 0], ["Mg", "4e", 0, 0, 0.1686], ["Ag", "2b", 0, 0, 0.5], ["Ag", "4d", 0, 0.5, 0.25], ["Ag", "8g", 0, 0.5, 0.0873], ["Zn", "4e", 0, 0, 0.3318]], "relaxed_in": "r²SCAN", "starting_structure": "a calculated one from the Alexandria database"}, "values": {"mean_charges_e": {"Mg": 1.57, "Ag": -0.66, "Zn": -0.07}, "charges_of_unlike_sites_e": {"Ag1": -0.48, "Ag2": -0.75, "Ag3": -0.65}, "mean_basin_volumes_Å3": {"Mg": 6.0, "Ag": 21.8, "Zn": 16.3}}, "ground_state": {"method": "r²SCAN", "program": "our DFT code", "energy_above_hull_meV_per_atom": 14, "magnetic_order": "none"}, "notes_on_the_results": {"notes": ["The remaining notes are on the crystal's structure and ground state.", "The crystal's relaxation began in space group C2/m with 12 atoms in the primitive cell, and ended within 0.03 Å of the higher symmetry of space group I4/mmm."]}, "run_times": {"this_property": ["Our DFT code, r²SCAN single point with Bader charges (12 atoms, 540 k-points): 20 s on 16 vCPUs (AMD EPYC)."]}}